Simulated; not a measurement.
{"material": "amorphous Si₀.₆Y₀.₄O₁.₈ on 3C-SiC", "family": "amorphous insulators on silicon, germanium and other cubic channels", "design": {"channel": "3C-SiC", "host": "Si", "guest": "Y", "share": 0.4, "nitrogen": 0}, "what": "one periodic stack of amorphous Si₀.₆Y₀.₄O₁.₈ and 3C-SiC(001), with two interfaces", "formula": "Y12C60O74Si88", "method": "A stack is periodic, with two abrupt interfaces on 3C-SiC(001), and has no native oxide, interlayer, hydrogen or fixed charge. Both of the channel's faces end in Si. The insulator has just enough extra anions to take the electrons of the faces' cut bonds. The insulator was melted and quenched between the faces by the learned potential PET-MAD, with every mass set to 25 u, under restraints that keep the channel whole, its back bonds free of anions, the anions apart and the film unpolarised. Then r²SCAN relaxed it for up to about eight steps at one k-point, with the channel's inner planes held, and lined up the two sides by the potentials at their atoms. The insulator's edges are medians over 6 cells of the glass alone, which PET-MAD quenched and r²SCAN relaxed. They are from PBE0 with 1/ε∞ of exact exchange, in one snapshot of PET-MAD's zero-point and 300 K vibrations. The channel's edges are HSE06's at r²SCAN's lattice, with the valence edge raised as spin–orbit coupling raises r²SCAN's. The code is our DFT code, but for the channel's lattice and spin–orbit shift and the glass's ε∞, which are VASP's.", "check_against_measurements": {"summary": "This method failed its check, against internal photoemission from one group on 12 channels and photoemission from seven groups on silicon. Between channels, a change in the insulator's conduction edge over the channel's valence edge was 0.68 eV off (root mean square), where 0.5 was allowed and predicting no change gives 0.70. A change of insulator was 0.69 eV off for electrons, against 0.64, and 0.87 for holes, against 0.92. Without silica, both were about twice as far off as predicting no change. Against internal photoemission, the conduction edges of insulators other than silica lay 0.5 eV too low on silicon, on average, and 0.5 eV too high on germanium. Barriers for holes were 0.7 eV too high on average, and Al₂O₃'s and HfO₂'s on silicon 0.9 to 2.3 eV too high. Nine of the alloy channels weren't compared, SiGe among them. The channel's gap, which the barrier for electrons subtracts, is unchecked, as are the density, the permittivity and the bonds.", "properties": {}}, "caveats": ["The potential feels no long-range field, and it sets where the ions near the interface end up, and so the interface's dipole. Melting eight pairs again in r²SCAN moved their mean barriers by up to 0.7 eV, and the standard errors leave that out.", "A stack has a gap if r²SCAN gives it over 0.3 eV at its one k-point. The others are averaged in, and the mean is unsound if they are the majority.", "By our own rule, a cell is partly crystallised if its cations' strongest Bragg peak is over half a perfect crystal's. Glassy ones have 0.15 to 0.4 of it, and some lie between.", "The hybrid's gaps of these glasses can miss those of real films by about 2 eV either way. Silica's is 9.9 eV against a measured 8.9 (Afanas'ev and Stesmans, 2000)."], "against_photoemission": "This very pair wasn't compared. In the check's SiO₂ on 3C-SiC, the insulator's conduction edge over the channel's valence edge is within 0.1 eV of one group's measured value, and the barrier for holes is 1.09 eV above what follows from that group's gap of the insulator. This design may miss by another amount.", "this_stack": {"electron_barrier_ev": 3.179, "hole_barrier_ev": 2.209, "r2scan_gap_at_one_k_point_ev": 2.658}, "mean_of_all_stacks": {"electron_barrier_ev": 3.147, "hole_barrier_ev": 2.241, "percent_with_a_gap": 100.0}, "partly_crystallised": false, "strongest_bragg_peak_of_the_cations": 0.307, "mean_atom_of_the_channel_faces": {"bonds_to_insulator_anions": 2.0, "bonds_to_insulator_cations": 0.0, "bonds_along_the_face": 0.0, "share_with_under_four_bonds": 0.0}, "largest_force_left_ev_angstrom": 0.05, "quench_ps": 13.8, "structure_from_learned_potential": {"lattice_angstrom": [[8.708, 4.354, 0.0], [-4.354, 8.708, 0.0], [0.0, 0.0, 31.197]], "sites_fractional": [["Si", 0.0331, 0.0124, 0.4214], ["Si", 0.3119, 0.1047, 0.4128], ["Si", 0.2205, 0.401, 0.4225], ["Si", 0.4981, 0.5023, 0.4115], ["Si", 0.3987, 0.7976, 0.4116], ["Si", 0.6694, 0.8994, 0.4204], ["Si", 0.5843, 0.1988, 0.4129], ["Si", 0.8669, 0.2873, 0.4238], ["Si", 0.7791, 0.5832, 0.4215], ["Si", 0.12, 0.7126, 0.4247], ["C", 0.2521, 0.2557, 0.3823], ["C", 0.3535, 0.9517, 0.38], ["C", 0.4485, 0.6494, 0.3788], ["C", 0.5453, 0.3501, 0.3795], ["C", 0.6447, 0.0468, 0.3824], ["C", 0.7513, 0.7502, 0.3886], ["C", 0.8445, 0.4425, 0.3858], ["C", 0.9492, 0.1506, 0.3873], ["C", 0.0539, 0.853, 0.3873], ["C", 0.1469, 0.5503, 0.3891], ["Si", 0.098, 0.2034, 0.3497], ["Si", 0.1991, 0.9006, 0.3482], ["Si", 0.2943, 0.5983, 0.3483], ["Si", 0.397, 0.3009, 0.3464], ["Si", 0.5005, 0.9995, 0.3463], ["Si", 0.603, 0.7008, 0.3481], ["Si", 0.7, 0.398, 0.3477], ["Si", 0.8012, 0.0977, 0.3497], ["Si", 0.9016, 0.8008, 0.3517], ["Si", 0.9981, 0.4984, 0.3518], ["C", 0.15, 0.05, 0.314], ["C", 0.45, 0.15, 0.314], ["C", 0.35, 0.45, 0.314], ["C", 0.65, 0.55, 0.314], ["C", 0.55, 0.85, 0.314], ["C", 0.85, 0.95, 0.314], ["C", 0.75, 0.25, 0.314], ["C", 0.05, 0.35, 0.314], ["C", 0.95, 0.65, 0.314], ["C", 0.25, 0.75, 0.314], ["Si", 0.0, 0.0, 0.2791], ["Si", 0.3, 0.1, 0.2791], ["Si", 0.2, 0.4, 0.2791], ["Si", 0.5, 0.5, 0.2791], ["Si", 0.4, 0.8, 0.2791], ["Si", 0.7, 0.9, 0.2791], ["Si", 0.6, 0.2, 0.2791], ["Si", 0.9, 0.3, 0.2791], ["Si", 0.8, 0.6, 0.2791], ["Si", 0.1, 0.7, 0.2791], ["C", 0.25, 0.25, 0.2442], ["C", 0.35, 0.95, 0.2442], ["C", 0.45, 0.65, 0.2442], ["C", 0.55, 0.35, 0.2442], ["C", 0.65, 0.05, 0.2442], ["C", 0.75, 0.75, 0.2442], ["C", 0.85, 0.45, 0.2442], ["C", 0.95, 0.15, 0.2442], ["C", 0.05, 0.85, 0.2442], ["C", 0.15, 0.55, 0.2442], ["Si", 0.1, 0.2, 0.2093], ["Si", 0.2, 0.9, 0.2093], ["Si", 0.3, 0.6, 0.2093], ["Si", 0.4, 0.3, 0.2093], ["Si", 0.5, 1.0, 0.2093], ["Si", 0.6, 0.7, 0.2093], ["Si", 0.7, 0.4, 0.2093], ["Si", 0.8, 0.1, 0.2093], ["Si", 0.9, 0.8, 0.2093], ["Si", 1.0, 0.5, 0.2093], ["C", 0.15, 0.05, 0.1745], ["C", 0.45, 0.15, 0.1745], ["C", 0.35, 0.45, 0.1745], ["C", 0.65, 0.55, 0.1745], ["C", 0.55, 0.85, 0.1745], ["C", 0.85, 0.95, 0.1745], ["C", 0.75, 0.25, 0.1745], ["C", 0.05, 0.35, 0.1745], ["C", 0.95, 0.65, 0.1745], ["C", 0.25, 0.75, 0.1745], ["Si", 0.0, 0.0, 0.1396], ["Si", 0.3, 0.1, 0.1396], ["Si", 0.2, 0.4, 0.1396], ["Si", 0.5, 0.5, 0.1396], ["Si", 0.4, 0.8, 0.1396], ["Si", 0.7, 0.9, 0.1396], ["Si", 0.6, 0.2, 0.1396], ["Si", 0.9, 0.3, 0.1396], ["Si", 0.8, 0.6, 0.1396], ["Si", 0.1, 0.7, 0.1396], ["C", 0.25, 0.25, 0.1047], ["C", 0.35, 0.95, 0.1047], ["C", 0.45, 0.65, 0.1047], ["C", 0.55, 0.35, 0.1047], ["C", 0.65, 0.05, 0.1047], ["C", 0.75, 0.75, 0.1047], ["C", 0.85, 0.45, 0.1047], ["C", 0.95, 0.15, 0.1047], ["C", 0.05, 0.85, 0.1047], ["C", 0.15, 0.55, 0.1047], ["Si", 0.0999, 0.2027, 0.0696], ["Si", 0.2033, 0.9027, 0.0683], ["Si", 0.3002, 0.6012, 0.0706], ["Si", 0.3996, 0.301, 0.0709], ["Si", 0.4959, 0.9984, 0.0682], ["Si", 0.5987, 0.6988, 0.0691], ["Si", 0.7012, 0.3981, 0.0703], ["Si", 0.7998, 0.0997, 0.0699], ["Si", 0.8994, 0.8012, 0.0699], ["Si", 0.9981, 0.5028, 0.0705], ["C", 0.1542, 0.0561, 0.0321], ["C", 0.4481, 0.1543, 0.035], ["C", 0.3494, 0.4513, 0.0364], ["C", 0.6518, 0.5461, 0.0354], ["C", 0.5431, 0.8457, 0.031], ["C", 0.8494, 0.9505, 0.0347], ["C", 0.7502, 0.2488, 0.0349], ["C", 0.047, 0.3556, 0.0356], ["C", 0.9487, 0.6519, 0.035], ["C", 0.2512, 0.7483, 0.0342], ["Si", 0.9988, 0.0044, 0.0005], ["Si", 0.2963, 0.1394, 0.9981], ["Si", 0.1935, 0.4192, 0.0027], ["Si", 0.5048, 0.4835, 0.0024], ["Si", 0.399, 0.7649, 0.9952], ["Si", 0.6999, 0.8976, 0.0003], ["Si", 0.6012, 0.1943, 0.001], ["Si", 0.8993, 0.3018, 0.0011], ["Si", 0.7996, 0.5992, 0.0011], ["Si", 0.0968, 0.7072, 0.0012], ["O", 0.9495, 0.0982, 0.8576], ["Si", 0.7359, 0.9338, 0.5141], ["O", 0.2208, 0.6965, 0.6059], ["O", 0.1687, 0.9995, 0.9037], ["Y", 0.0168, 0.0145, 0.5915], ["O", 0.238, 0.2831, 0.9757], ["O", 0.1019, 0.476, 0.633], ["O", 0.598, 0.9058, 0.5417], ["O", 0.1028, 0.1159, 0.7169], ["O", 0.6525, 0.0476, 0.9766], ["O", 0.6226, 0.551, 0.4422], ["O", 0.688, 0.6867, 0.5849], ["O", 0.1782, 0.9881, 0.6381], ["O", 0.6536, 0.3138, 0.7654], ["Si", 0.9854, 0.74, 0.5186], ["O", 0.467, 0.3926, 0.6886], ["O", 0.3513, 0.6893, 0.8315], ["O", 0.9613, 0.2266, 0.6209], ["Y", 0.7784, 0.7618, 0.6504], ["O", 0.0557, 0.1803, 0.5376], ["O", 0.2741, 0.7511, 0.4413], ["Si", 0.3886, 0.5458, 0.8078], ["O", 0.7171, 0.8352, 0.7176], ["O", 0.5389, 0.9222, 0.7656], ["Si", 0.0855, 0.9962, 0.8581], ["O", 0.7115, 0.2367, 0.8415], ["O", 0.8482, 0.3189, 0.7023], ["O", 0.8499, 0.4506, 0.9765], ["O", 0.2903, 0.1931, 0.6663], ["O", 0.5533, 0.4006, 0.5393], ["O", 0.4537, 0.2082, 0.8219], ["Si", 0.323, 0.9588, 0.9209], ["O", 0.5911, 0.6248, 0.6727], ["O", 0.9489, 0.1536, 0.9766], ["Si", 0.3266, 0.5965, 0.5802], ["O", 0.5523, 0.3408, 0.9764], ["O", 0.0564, 0.857, 0.5453], ["O", 0.0457, 0.7249, 0.47], ["O", 0.3285, 0.8221, 0.9513], ["Si", 0.5573, 0.7866, 0.5776], ["O", 0.6231, 0.1728, 0.5887], ["O", 0.413, 0.5147, 0.6167], ["O", 0.8017, 0.3721, 0.5578], ["Si", 0.5327, 0.4873, 0.651], ["Y", 0.1324, 0.6561, 0.8328], ["O", 0.7684, 0.9955, 0.8002], ["Y", 0.3469, 0.3187, 0.5133], ["Si", 0.213, 0.0403, 0.6859], ["O", 0.3762, 0.5909, 0.7549], ["Si", 0.2122, 0.5757, 0.736], ["O", 0.1892, 0.0564, 0.8206], ["O", 0.3331, 0.1664, 0.5582], ["O", 0.9257, 0.2711, 0.4724], ["O", 0.185, 0.0536, 0.4408], ["Y", 0.2041, 0.2482, 0.7799], ["O", 0.5309, 0.4669, 0.8197], ["O", 0.5379, 0.1364, 0.6723], ["Si", 0.832, 0.1346, 0.8234], ["O", 0.8298, 0.9638, 0.6288], ["O", 0.9044, 0.225, 0.7835], ["O", 0.7121, 0.9754, 0.4643], ["O", 0.8252, 0.0635, 0.532], ["O", 0.3173, 0.9351, 0.7074], ["O", 0.249, 0.4855, 0.5503], ["O", 0.5293, 0.8335, 0.4405], ["O", 0.9638, 0.0066, 0.4682], ["O", 0.3634, 0.0737, 0.9559], ["O", 0.434, 0.6976, 0.5549], ["O", 0.2527, 0.4483, 0.8161], ["Si", 0.7906, 0.2484, 0.7445], ["O", 0.8599, 0.5573, 0.4642], ["O", 0.8181, 0.788, 0.5121], ["O", 0.7458, 0.0951, 0.7263], ["O", 0.7508, 0.7478, 0.9764], ["O", 0.1628, 0.4178, 0.7314], ["Y", 0.7363, 0.5593, 0.5227], ["O", 0.373, 0.4559, 0.4419], ["Si", 0.4282, 0.2334, 0.6962], ["Y", 0.0281, 0.3912, 0.5689], ["O", 0.146, 0.5614, 0.9756], ["O", 0.514, 0.8619, 0.6219], ["O", 0.4462, 0.1569, 0.4418], ["O", 0.1107, 0.6595, 0.7667], ["O", 0.0413, 0.8411, 0.8493], ["Y", 0.7543, 0.1583, 0.6493], ["O", 0.1687, 0.3434, 0.4667], ["O", 0.6508, 0.4003, 0.6251], ["O", 0.3804, 0.2032, 0.7439], ["O", 0.2341, 0.644, 0.6883], ["Y", 0.0624, 0.3079, 0.6771], ["O", 0.0459, 0.8539, 0.9771], ["O", 0.4289, 0.9464, 0.8828], ["O", 0.4595, 0.6191, 0.975], ["Si", 0.5823, 0.306, 0.8135], ["Y", 0.4188, 0.072, 0.6101], ["Si", 0.6977, 0.9558, 0.7529], ["O", 0.7095, 0.254, 0.4408], ["Si", 0.65, 0.3297, 0.5756], ["O", 0.9871, 0.7087, 0.6543], ["Y", 0.4101, 0.993, 0.8186], ["Si", 0.9475, 0.1354, 0.5019], ["O", 0.9612, 0.5937, 0.5424], ["Y", 0.4704, 0.7808, 0.7095], ["Si", 0.1299, 0.637, 0.6453]]}, "structure_after_r2scan": {"lattice_angstrom": [[8.708, 4.354, 0.0], [-4.354, 8.708, 0.0], [0.0, 0.0, 31.197]], "sites_fractional": [["Si", 0.0339, 0.0108, 0.4208], ["Si", 0.3127, 0.1043, 0.4127], ["Si", 0.2224, 0.4004, 0.4231], ["Si", 0.5, 0.5025, 0.412], ["Si", 0.4007, 0.7979, 0.4117], ["Si", 0.6716, 0.8988, 0.4206], ["Si", 0.586, 0.1991, 0.4131], ["Si", 0.8691, 0.2864, 0.4234], ["Si", 0.7814, 0.5831, 0.4209], ["Si", 0.1225, 0.711, 0.4242], ["C", 0.2532, 0.2557, 0.3825], ["C", 0.3546, 0.9516, 0.3801], ["C", 0.4499, 0.6492, 0.379], ["C", 0.5463, 0.3502, 0.3798], ["C", 0.6457, 0.0467, 0.3828], ["C", 0.7522, 0.7502, 0.3885], ["C", 0.8455, 0.4419, 0.3855], ["C", 0.95, 0.1497, 0.387], ["C", 0.0549, 0.8517, 0.3871], ["C", 0.1482, 0.5493, 0.3893], ["Si", 0.0989, 0.2033, 0.3498], ["Si", 0.1998, 0.9006, 0.3484], ["Si", 0.2956, 0.5982, 0.3486], ["Si", 0.3977, 0.3014, 0.3467], ["Si", 0.5014, 0.9995, 0.3465], ["Si", 0.6033, 0.7009, 0.3483], ["Si", 0.7005, 0.3978, 0.3478], ["Si", 0.8015, 0.0978, 0.3498], ["Si", 0.9022, 0.8006, 0.3517], ["Si", 0.9989, 0.4983, 0.3518], ["C", 0.15, 0.05, 0.314], ["C", 0.45, 0.15, 0.314], ["C", 0.35, 0.45, 0.314], ["C", 0.65, 0.55, 0.314], ["C", 0.55, 0.85, 0.314], ["C", 0.85, 0.95, 0.314], ["C", 0.75, 0.25, 0.314], ["C", 0.05, 0.35, 0.314], ["C", 0.95, 0.65, 0.314], ["C", 0.25, 0.75, 0.314], ["Si", 0.0, 0.0, 0.2791], ["Si", 0.3, 0.1, 0.2791], ["Si", 0.2, 0.4, 0.2791], ["Si", 0.5, 0.5, 0.2791], ["Si", 0.4, 0.8, 0.2791], ["Si", 0.7, 0.9, 0.2791], ["Si", 0.6, 0.2, 0.2791], ["Si", 0.9, 0.3, 0.2791], ["Si", 0.8, 0.6, 0.2791], ["Si", 0.1, 0.7, 0.2791], ["C", 0.25, 0.25, 0.2442], ["C", 0.35, 0.95, 0.2442], ["C", 0.45, 0.65, 0.2442], ["C", 0.55, 0.35, 0.2442], ["C", 0.65, 0.05, 0.2442], ["C", 0.75, 0.75, 0.2442], ["C", 0.85, 0.45, 0.2442], ["C", 0.95, 0.15, 0.2442], ["C", 0.05, 0.85, 0.2442], ["C", 0.15, 0.55, 0.2442], ["Si", 0.1, 0.2, 0.2093], ["Si", 0.2, 0.9, 0.2093], ["Si", 0.3, 0.6, 0.2093], ["Si", 0.4, 0.3, 0.2093], ["Si", 0.5, 1.0, 0.2093], ["Si", 0.6, 0.7, 0.2093], ["Si", 0.7, 0.4, 0.2093], ["Si", 0.8, 0.1, 0.2093], ["Si", 0.9, 0.8, 0.2093], ["Si", 1.0, 0.5, 0.2093], ["C", 0.15, 0.05, 0.1745], ["C", 0.45, 0.15, 0.1745], ["C", 0.35, 0.45, 0.1745], ["C", 0.65, 0.55, 0.1745], ["C", 0.55, 0.85, 0.1745], ["C", 0.85, 0.95, 0.1745], ["C", 0.75, 0.25, 0.1745], ["C", 0.05, 0.35, 0.1745], ["C", 0.95, 0.65, 0.1745], ["C", 0.25, 0.75, 0.1745], ["Si", 0.0, 0.0, 0.1396], ["Si", 0.3, 0.1, 0.1396], ["Si", 0.2, 0.4, 0.1396], ["Si", 0.5, 0.5, 0.1396], ["Si", 0.4, 0.8, 0.1396], ["Si", 0.7, 0.9, 0.1396], ["Si", 0.6, 0.2, 0.1396], ["Si", 0.9, 0.3, 0.1396], ["Si", 0.8, 0.6, 0.1396], ["Si", 0.1, 0.7, 0.1396], ["C", 0.25, 0.25, 0.1047], ["C", 0.35, 0.95, 0.1047], ["C", 0.45, 0.65, 0.1047], ["C", 0.55, 0.35, 0.1047], ["C", 0.65, 0.05, 0.1047], ["C", 0.75, 0.75, 0.1047], ["C", 0.85, 0.45, 0.1047], ["C", 0.95, 0.15, 0.1047], ["C", 0.05, 0.85, 0.1047], ["C", 0.15, 0.55, 0.1047], ["Si", 0.1004, 0.2022, 0.0694], ["Si", 0.2035, 0.9023, 0.0683], ["Si", 0.3004, 0.6007, 0.0707], ["Si", 0.3997, 0.3004, 0.0709], ["Si", 0.4963, 0.9984, 0.0683], ["Si", 0.5991, 0.6985, 0.0692], ["Si", 0.7014, 0.398, 0.0703], ["Si", 0.8, 0.0994, 0.0698], ["Si", 0.8997, 0.8011, 0.0699], ["Si", 0.9983, 0.5024, 0.0704], ["C", 0.1554, 0.0555, 0.0321], ["C", 0.4483, 0.1535, 0.0353], ["C", 0.3497, 0.4506, 0.0368], ["C", 0.6521, 0.5458, 0.0357], ["C", 0.5439, 0.8454, 0.0318], ["C", 0.8501, 0.9503, 0.0349], ["C", 0.7505, 0.2487, 0.0351], ["C", 0.0472, 0.355, 0.0359], ["C", 0.949, 0.6516, 0.0353], ["C", 0.2518, 0.748, 0.0347], ["Si", 0.9997, 0.0041, 0.0007], ["Si", 0.2981, 0.1384, 0.998], ["Si", 0.1942, 0.4179, 0.0033], ["Si", 0.5049, 0.4834, 0.0031], ["Si", 0.4012, 0.7648, 0.9967], ["Si", 0.7002, 0.8969, 0.0008], ["Si", 0.6011, 0.194, 0.0015], ["Si", 0.8995, 0.3017, 0.0015], ["Si", 0.7999, 0.5988, 0.0015], ["Si", 0.0978, 0.7066, 0.0018], ["O", 0.9729, 0.07, 0.8548], ["Si", 0.7469, 0.9285, 0.5148], ["O", 0.2481, 0.6837, 0.6057], ["O", 0.1852, 0.9947, 0.9025], ["Y", 0.0427, 0.0099, 0.5891], ["O", 0.2383, 0.2823, 0.9763], ["O", 0.1175, 0.4689, 0.633], ["O", 0.6114, 0.8979, 0.544], ["O", 0.1318, 0.1036, 0.716], ["O", 0.6526, 0.0468, 0.9776], ["O", 0.6261, 0.5496, 0.4424], ["O", 0.7096, 0.6756, 0.5845], ["O", 0.2017, 0.978, 0.6361], ["O", 0.6782, 0.2867, 0.7638], ["Si", 0.9953, 0.7325, 0.5186], ["O", 0.5019, 0.3752, 0.6862], ["O", 0.3874, 0.6689, 0.8296], ["O", 0.9841, 0.2187, 0.6195], ["Y", 0.8117, 0.7492, 0.6484], ["O", 0.0679, 0.1749, 0.5354], ["O", 0.2754, 0.7524, 0.4409], ["Si", 0.4226, 0.5231, 0.8063], ["O", 0.7434, 0.8146, 0.7144], ["O", 0.5642, 0.9019, 0.7625], ["Si", 0.1124, 0.9744, 0.856], ["O", 0.7338, 0.2041, 0.8396], ["O", 0.8737, 0.3, 0.7011], ["O", 0.8502, 0.4505, 0.9771], ["O", 0.3167, 0.1807, 0.6642], ["O", 0.5658, 0.3858, 0.5372], ["O", 0.4761, 0.1747, 0.8189], ["Si", 0.3374, 0.9578, 0.9214], ["O", 0.6222, 0.6083, 0.6699], ["O", 0.9492, 0.1535, 0.9772], ["Si", 0.3493, 0.5803, 0.5796], ["O", 0.5523, 0.3407, 0.9773], ["O", 0.0721, 0.845, 0.5457], ["O", 0.0515, 0.7183, 0.47], ["O", 0.3345, 0.8254, 0.9531], ["Si", 0.5767, 0.772, 0.5783], ["O", 0.6387, 0.159, 0.5862], ["O", 0.4353, 0.4978, 0.616], ["O", 0.8176, 0.3573, 0.5535], ["Si", 0.5614, 0.4721, 0.6484], ["Y", 0.1645, 0.6293, 0.8321], ["O", 0.7968, 0.9666, 0.797], ["Y", 0.3565, 0.3035, 0.5116], ["Si", 0.2385, 0.0274, 0.684], ["O", 0.4108, 0.566, 0.7536], ["Si", 0.2473, 0.5559, 0.7352], ["O", 0.2181, 0.0305, 0.8187], ["O", 0.3419, 0.1537, 0.5577], ["O", 0.9306, 0.2688, 0.4716], ["O", 0.185, 0.0545, 0.4405], ["Y", 0.2427, 0.2256, 0.7786], ["O", 0.5595, 0.436, 0.8193], ["O", 0.5633, 0.1165, 0.6692], ["Si", 0.8564, 0.1064, 0.8204], ["O", 0.8549, 0.9526, 0.6262], ["O", 0.9279, 0.2004, 0.7817], ["O", 0.7162, 0.9687, 0.4655], ["O", 0.8359, 0.0592, 0.5323], ["O", 0.342, 0.9212, 0.7051], ["O", 0.2662, 0.4717, 0.5505], ["O", 0.5305, 0.8351, 0.4406], ["O", 0.9667, 0.003, 0.4679], ["O", 0.3696, 0.0775, 0.9556], ["O", 0.458, 0.6801, 0.5541], ["O", 0.2859, 0.4273, 0.8153], ["Si", 0.8161, 0.225, 0.7425], ["O", 0.8645, 0.5573, 0.4633], ["O", 0.8295, 0.7834, 0.5132], ["O", 0.7725, 0.0729, 0.7234], ["O", 0.7508, 0.7473, 0.9772], ["O", 0.1934, 0.3994, 0.7308], ["Y", 0.7462, 0.5493, 0.5214], ["O", 0.3748, 0.4563, 0.4422], ["Si", 0.4575, 0.2175, 0.693], ["Y", 0.0433, 0.3845, 0.5676], ["O", 0.1465, 0.5603, 0.9768], ["O", 0.5294, 0.842, 0.6231], ["O", 0.4472, 0.1569, 0.4422], ["O", 0.1498, 0.6429, 0.7663], ["O", 0.0795, 0.8154, 0.8499], ["Y", 0.7778, 0.1464, 0.6461], ["O", 0.1739, 0.3424, 0.4678], ["O", 0.6763, 0.3858, 0.6213], ["O", 0.413, 0.1893, 0.7409], ["O", 0.2669, 0.6261, 0.6876], ["Y", 0.0881, 0.2949, 0.6761], ["O", 0.0471, 0.8532, 0.9778], ["O", 0.448, 0.9383, 0.8848], ["O", 0.4598, 0.619, 0.9761], ["Si", 0.6052, 0.2737, 0.8113], ["Y", 0.4384, 0.0557, 0.607], ["Si", 0.7231, 0.9336, 0.7498], ["O", 0.7122, 0.2522, 0.4412], ["Si", 0.6672, 0.3142, 0.572], ["O", 0.0215, 0.7081, 0.6566], ["Y", 0.4358, 0.9531, 0.8187], ["Si", 0.9543, 0.1333, 0.5009], ["O", 0.9709, 0.5858, 0.5423], ["Y", 0.4975, 0.7692, 0.7029], ["Si", 0.1575, 0.627, 0.6456]]}, "definitions": "The barrier for holes is the channel's valence edge less the insulator's, and that for electrons is the insulator's conduction edge less the channel's. By our own rule, the glass's valence edge passes over one filled level for every 20 anions, which in oxides usually puts it 0.2 to 0.7 eV under the highest, and with nitrogen can put it further. Its conduction edge passes over up to as many empty levels that are spread over fewer than ten atoms.", "run_times": ["r²SCAN and HSE06 on the channel's crystal in our DFT code (8 atoms): 9 s on 16 vCPUs (AMD EPYC).", "melt, quench and vibrations of the glass with PET-MAD, 6 runs (112 atoms): 1,840 to 2,457 s each on 4 vCPUs (AMD EPYC).", "r²SCAN relaxation of the glass in our DFT code, 6 runs (112 atoms): 93 to 392 s each on 16 vCPUs (AMD EPYC, Intel Xeon).", "levels of the glass in our DFT code, once with HSE06 and twice with dielectric-dependent PBE0, 6 runs (112 atoms): 180 to 493 s each on 16 vCPUs (AMD EPYC, Intel Xeon).", "melt and quench of the insulator on the channel with PET-MAD, 10 runs (234 atoms): 1,128 to 1,567 s each on 16 vCPUs (AMD EPYC).", "r²SCAN relaxation of the stack in our DFT code, 10 runs (234 atoms): 71 to 448 s each on 16 vCPUs (AMD EPYC, Intel Xeon)."]}